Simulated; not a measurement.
{"formula": "Bi2Pd2O7", "space_group": "Fd-3m", "property": "orbital make-up of the electronic states", "method": {"name": "r²SCAN, with Löwdin's projections of the states", "program": "our DFT code", "known_error": "In our tests on 61 crystals, our DFT code and VASP agreed within 0.05 eV on a centre and 1 point on a share nine times in ten, but another choice of orbitals often changes a share by 10 to 60% of itself, and typically moves a centre by 0.1 eV, or by 0.3 for an early metal's d and 0.7 for a metal's p."}, "notes": ["Our DFT code projects the states on free atoms' orbitals, made orthogonal by Löwdin's method, and our own script averages over energy, so counts and shares are approximate.", "A shell's centre is the mean energy of the middle 80% of its filled states, over all its element's atoms, and its marks are the means around their 10% and 90% points. Its count includes its share of the bonds, so a formally empty shell has one too.", "What a shell has below the lowest energy that is counted, as in the 2s bands of N, O and F, is left out, so its count can be short.", "Energies are from the valence-band top, and states are counted down to −12 eV, or −17 for Bi 6s. A shell may have gaps between its marks, so its centre is a mean and needn't be a level. Weight in a distant band can pull a mark far out, and the centre too.", "The shares of the highest filled and the lowest empty state are means over any states that are degenerate with them. Those within 0.3 eV can differ, since a flatter band nearby can outweigh that state.", "The rest of the states lies in shells that aren't named, such as most elements' outer s, or in no orbital, as between the atoms. Most metals' empty p shells aren't projected on, so their neighbours' counts and shares take in part of that weight.", "These states are calculated without spin–orbit coupling, which would split Bi 6p."], "caution": "The crystal's structure or ground state is in some doubt; see the notes after the results.", "structure": {"origin_choice": 2, "cell": {"a": 10.387}, "sites": [["Bi", "16c", 0, 0, 0], ["Pd", "16d", 0.5, 0.5, 0.5], ["O", "8a", 0.125, 0.125, 0.125], ["O", "48f", 0.4192, 0.125, 0.125]], "relaxed_in": "r²SCAN", "starting_structure": "a calculated one from the Alexandria database"}, "values": {"filled_shells": {"Bi 6s": {"electrons_per_atom": 1.8, "centre_eV": -8.55, "lower_mark_eV": -10.5, "upper_mark_eV": -0.7}, "Bi 6p": {"electrons_per_atom": 1.2, "centre_eV": -4.31, "lower_mark_eV": -6.5, "upper_mark_eV": -1.8}, "Pd 4d": {"electrons_per_atom": 7.9, "centre_eV": -4.21, "lower_mark_eV": -6.8, "upper_mark_eV": -1.5}, "O 2p": {"electrons_per_atom": 4.9, "centre_eV": -3.59, "lower_mark_eV": -6.6, "upper_mark_eV": -1.1}}, "shares_within_0.3_eV_of_the_valence_band_top_percent": {"O 2p": 64, "Pd 4d": 18, "Bi 6s": 14, "Bi 6p": 1, "the rest": 3}, "shares_within_0.3_eV_of_the_conduction_band_bottom_percent": {"O 2p": 44, "Pd 4d": 44, "Bi 6p": 2, "the rest": 9}, "shares_of_the_highest_filled_state_percent": {"O 2p": 60, "Pd 4d": 25, "Bi 6s": 10, "the rest": 5}, "shares_of_the_lowest_empty_state_percent": {"O 2p": 46, "Pd 4d": 46, "the rest": 8}}, "ground_state": {"method": "r²SCAN", "program": "our DFT code", "energy_above_hull_meV_per_atom": 27, "magnetic_order": "none"}, "notes_on_the_results": {"notes": ["The remaining notes are on the crystal's structure and ground state.", "In our tests on compounds of Rh, Ir, Pd, Pt or Au with oxygen or a halogen, so narrow a gap in r²SCAN was typically 45 to 65% narrower than HSE06's, which may itself be too wide."]}, "run_times": {"this_property": ["Our DFT code, r²SCAN single point with density of states (22 atoms, 5×5×5 k-mesh, 10×10×10 k-mesh for the density of states): 9 s on 16 vCPUs (AMD EPYC)."]}}